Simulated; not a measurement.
{"formula": "FeGa3", "space_group": "P4_2/mnm", "property": "relaxed structure and ground state", "method": {"name": "r²SCAN+D4", "program": "dft", "in_general": "The crystal is relaxed with density functional theory in a plane-wave PAW code, using r²SCAN+D4, with spin. That is r²SCAN, a meta-GGA functional, with the D4 correction for dispersion forces. DFT starts from a learned potential's guess (PET-MAD or PET-OMat) where that lies near the starting structure, and from the starting structure too where the guess goes far. A few collinear magnetic orders are tried wherever a moment survives, and the relaxation keeps the starting symmetry unless such an order lowers it. All this is at 0 K, for perfectly ordered crystals, without zero-point energy, spin–orbit coupling or a Hubbard U. D4 adds an attraction between pairs of atoms, whose strength goes by their elements, their numbers of neighbours and their estimated charges, and a term for triples. For many elements the pairs' strength can change abruptly with the number of neighbours, which put steps of up to 40 meV per atom in the energies of their measured crystals as we scaled the cells. Such steps turned up with Be, Na, Mg, K, Ca, Cr, Mn, Fe, Co, Ni, Rb, Sr, Tc, Ru, Pd, In, Sn, Cs, Ba, Eu, Re, Os, Tl and Pb, though seldom with some of them. Smaller ones, of up to about 7 meV per atom, also turned up with some of the other elements, most often Mo and W.", "caveats": ["r²SCAN puts the magnetic metals Cr, Fe and Co too low in energy beside many of their compounds, so one that has been made can seem unstable, most of all where that element is among its competing phases. In our tests, the formation energies of CoSb, Co₂P, Zr₂Co, HfCo₂, FeGe, FeSi and Cr₃Si lay about 0.1 to 0.2 eV per atom above measured ones, but those of Pt's alloys with Cr or Fe (CrPt₃, FePt, FePt₃ and Fe₃Pt) lay about as far below."]}, "notes": ["r²SCAN puts the magnetic metals Cr, Fe and Co too low in energy beside many of their compounds, so one that has been made can seem unstable, most of all where that element is among its competing phases. In our tests, the formation energies of CoSb, Co₂P, Zr₂Co, HfCo₂, FeGe, FeSi and Cr₃Si lay about 0.1 to 0.2 eV per atom above measured ones, but those of Pt's alloys with Cr or Fe (CrPt₃, FePt, FePt₃ and Fe₃Pt) lay about as far below.", "The dispersion term of r²SCAN+D4 can change abruptly with an atom's number of neighbours. As we scaled measured crystals' cells, this put steps of up to 39 meV per atom in the energies of some with Fe. We didn't check this crystal or its elements' references for such a step. One could make its cell and energy wrong."], "structure": {"cell": {"a": 6.164, "c": 6.46}, "sites": [["Fe", "4f", 0.1567, 0.1567, 0], ["Ga", "4c", 0, 0.5, 0], ["Ga", "8j", 0.3447, 0.3447, 0.2633]], "relaxed_in": "r²SCAN+D4", "starting_structure": "a measured one from the Crystallography Open Database", "before_relaxation": {"space_group": "P4_2/mnm", "cell": {"a": 6.263, "c": 6.555}, "sites": [["Fe", "4f", 0.1563, 0.1563, 0], ["Ga", "4c", 0, 0.5, 0], ["Ga", "8j", 0.3444, 0.3444, 0.262]]}}, "values": {"volume_Å3_per_atom": 15.34, "density_g_per_cm3": 7.17, "formation_energy_eV_per_atom": -0.117, "band_gap_eV": 0.59, "least_direct_gap_eV": 0.88, "magnetic_order": "none"}, "measured": ["Measured at an unlisted temperature: a = 6.263 Å and c = 6.555 Å (Häussermann et al., Journal of Solid State Chemistry 165, 94, 2002; COD 1534868). The relaxed volume is 4.5% smaller. In the measured cell, the relaxed fractional coordinates put every atom within 0.01 Å of its measured place."], "notes_on_the_results": {"notes": ["Relaxed FeGa₃: space group P4_2/mnm, 16 atoms in the primitive cell, 15.34 Å³ per atom, 7.17 g/cm³", "Neighbours: Fe has 8 Ga (2 at 2.33, 2 at 2.36 and 4 at 2.46 Å) and 1 Fe at 2.73 Å. Ga1 has 2 Fe at 2.33 Å (180° apart) and 8 Ga (4 at 2.79 and 4 at 2.89 Å). Ga2 has 3 Fe (1 at 2.36 and 2 at 2.46 Å) and 5 Ga (1 at 2.71, 2 at 2.79 and 2 at 2.89 Å).", "Formation energy: −0.117 eV per atom, from ferromagnetic bcc Fe (space group Im-3m) and α-Ga (space group Cmce).", "Magnetism: no moments survive from a start with parallel spins.", "Band gap (r²SCAN+D4): 0.59 eV, indirect, from A to a point near k = (0, 0, 0.39). The least direct gap is 0.88 eV, at a point near k = (0, 0, 0.39). Here k is in the reciprocal axes of the conventional cell."]}, "run_times": {"this_calculation": ["r²SCAN+D4 single point, 3 runs (16 atoms): from 28 s (150 k-points) to 5.4 min (36 k-points, spin-polarised) on 4 vCPUs (AMD EPYC), summing to 6.5 min.", "r²SCAN+D4 relaxation (16 atoms, 5×5×5 k-mesh, 5 steps): 16 s on 16 vCPUs (AMD EPYC).", "r²SCAN+D4 single point with band energies (16 atoms, 5×5×5 k-mesh, bands at 59 k-points): 7 s on 16 vCPUs (AMD EPYC).", "r²SCAN+D4 single point with band energies, 2 runs (16 atoms, 5×5×5 k-mesh): 23 s (bands at 6 k-points) and 26 s (bands at 10 k-points) on 4 vCPUs (AMD EPYC).", "Together these used 35 vCPU-minutes."]}}